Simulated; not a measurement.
{"property": "how strain changes a hop's barrier", "host": "wurtzite BeO", "formula": "BeO", "defect": "an interstitial Zr", "symbol": "Zr_i", "method": "Plane-wave PAW DFT, in a supercell of 224 sites with one k-point away from Γ, Gaussian smearing of 0.01 eV and no symmetry, at 0 K and without vibrations, dispersion or spin–orbit coupling. The starts are the lowest form and the highest saddle of the lowest path for long-range travel that a search with elastic bands had found in r²SCAN, without strain and with an older build. r²SCAN relaxed the atoms to 0.005 eV/Å without strain, and to 0.01 at each strain of the series. The saddle, to twice those forces, came from a minimum-mode search that tested its curvature and order once but not its ends, and was mostly followed by relaxations across that mode and our own Newton steps along it. HSE06 and PBEsol each moved the atoms again, without strain. Each method has its own lattice and elastic constants, and its cutoff's middle is 570 eV in r²SCAN, 510 eV in HSE06 and 510 eV in PBEsol. Each relaxed cell was searched for lower electronic states. A strained one starts from the unstrained structure and magnetic order, so another form may come lower under strain. Dipoles come from the stress less the perfect supercell's, averaged over the defect's own symmetry. Charged formation energies have Kumagai and Oba's correction, with r²SCAN's static permittivity and its slope in the strain. Their dipoles take the band edge's own slope, in place of the program's estimated offset. A barrier is a plain difference of energies.", "known_error": "This kind missed its check against measurements. The main methods missed five measured migration volumes, all small, by 93% of their mean size on average. Only one was in a host with a gap, germanium, where r²SCAN has the right sign but over twice the size. No saddle's anisotropy was checked. A migration volume can depend on the supercell's size, mostly in oxides and Ge. In r²SCAN a larger supercell changed 13 of 77 migration volumes by over 10% and 0.5 Å³, with a median of 19% among those. Ten of them were among the 32 in oxides, and two among the five in Ge.", "definitions": "Strain and stress are positive in tension. The conventional cell's a lies along x and its b in the plane of x and y, and tensors are listed as xx, yy, zz, yz, xz and xy. The elastic dipole is minus the formation energy's slope in the strain, with the atoms' chemical potentials fixed. The relaxation volume is that energy's slope in the pressure, where 1 Å³ is 6.24 meV/GPa. It's the crystal's change of volume at a fixed number of sites. An atom's listed neighbours are only its nearest, and may leave out bonds that are over about a tenth longer. A charged defect's values depend on where its electrons go, and have the Fermi level tied to the valence band's top unless they name the conduction band. Where a strain splits either edge, dipoles and slopes take its mean. The barrier is the saddle's energy over the lowest form's, which needn't lie beside it, and leaves out the defect's formation. The migration dipole is the saddle's less the mean over the lowest form's orientations, and a positive migration volume means that pressure raises the barrier. Under biaxial strain the crystal is a film on the named plane with a free face, and under uniaxial stress a bar along the named direction with free sides, both by linear elasticity. Slopes are for the printed orientation under each equivalent plane or direction. The series takes at each sign the one that lowers the energy most, as if the defect could turn, and does so for the form and the saddle separately, so it gives the easiest copy of this hop, which needn't be enough for long-range travel. The barrier's slopes hold only while a strain splits the lowest form's orientations by less than kT.", "notes": ["In its lowest form the added Zr has taken a site of Be, and the atom between the sites is the Be that it ousted.", "By the search, a change of spin on the way could lower the barrier.", "Another saddle on the path lay within 0.15 eV of this one, and could become the highest under strain.", "This charge needn't be the stable one at a given Fermi level.", "Without strain, one such path runs only within one plane, or any equivalent one, and the search found none as low that spreads further.", "In r²SCAN the search for lower electronic states lowered the saddle by 0.08 eV, and the values are for that lower state.", "At a biaxial strain of -2% in r²SCAN, the saddle may have changed its form, as its spin moved and its energy is 166 meV lower than the stresses account for.", "At a biaxial strain of -2% in r²SCAN, the search took the saddle to another electronic state, 0.12 eV lower.", "At some strains the program doubted the state or energy of the saddle (lower_energy_magnetic_state)."], "host_crystal": {"space_group": "P6_3mc", "a_b_c_Å": {"r²SCAN": [2.691, 2.691, 4.371], "HSE06": [2.684, 2.684, 4.357], "PBEsol": [2.692, 2.692, 4.371]}, "volume_per_atom_Å3": {"r²SCAN": 6.85, "HSE06": 6.8, "PBEsol": 6.86}, "bulk_modulus_GPa": {"r²SCAN": 225, "HSE06": 228, "PBEsol": 217}, "elastic_constants_in_r²SCAN_GPa": {"C11": 462, "C12": 125, "C13": 87, "C33": 501, "C44": 149, "C66": 168}, "band_gap_eV": {"r²SCAN": 8.56, "HSE06": 9.65, "PBEsol": 7.52}, "gap_under_pressure_meV_per_GPa": {"r²SCAN": 49.3, "HSE06": 50.0, "PBEsol": 48.1}}, "lowest_form": {"charge": 2, "net_spin_μB": 0, "structure_in_r²SCAN": {"point_group_within_0.1_Å": "m", "in_words": "One Zr has 3 O at 1.96 to 2.04 Å, 2 O at 2.22 to 2.25 Å, 1 Be at 2.25 Å and 5 Be at 2.59 to 2.73 Å, and lies 0.42 Å from a site of Be, which in the perfect crystal has 4 neighbours at a mean 1.65 Å. One Be lies between the sites, with 3 O at 1.57 to 1.60 Å, 3 Be at 2.02 to 2.03 Å and 1 Zr at 2.25 Å. The host's other largest moves are O by 0.47 Å, O by 0.46 Å and O by 0.40 Å.", "nearest_atoms_Å": ["Zr -0.63 -0.36 -0.85", "Be 0.63 0.36 0.85", "O 1.96 -0.38 1.26", "O 0.66 1.88 1.26", "O -0.67 -0.39 1.40", "O 0.97 -1.44 -1.18", "O -0.76 1.56 -1.19", "Be -0.85 1.24 1.91", "Be 0.65 -1.36 1.91", "Be 2.14 1.23 1.89", "O -2.39 -1.39 -1.03", "Be 2.08 -0.42 -0.54", "Be 0.68 2.01 -0.54", "O -0.69 -0.40 -3.08", "Be -2.22 -1.28 -2.69", "Be 0.80 -1.29 -2.81", "Be -0.72 1.34 -2.82"]}, "Bader_charges_and_volumes_in_r²SCAN": "Zr +1.51 e and 12.7 Å³; Be +1.52 e and 1.8 Å³; the perfect host's Be +1.76 e and 1.4 Å³; the perfect host's O -1.76 e and 12.3 Å³", "elastic_dipole_eV": {"r²SCAN": [31.7, 31.2, 43.0, 0.0, 0.1, 0.5], "HSE06": [31.8, 31.4, 42.1, 0.0, 0.0, 0.4], "PBEsol": [29.6, 29.1, 41.5, 0.1, 0.1, 0.4]}, "relaxation_volume_Å3": {"r²SCAN": 25.2, "HSE06": 24.7, "PBEsol": 24.6}, "relaxation_volume_with_the_Fermi_level_at_the_conduction_band_Å3": {"r²SCAN": 41.0, "HSE06": 40.7, "PBEsol": 40.0}}, "saddle": {"charge": 2, "net_spin_μB": 0, "structure_in_r²SCAN": {"point_group_within_0.1_Å": "1", "in_words": "One Zr lies between the sites, with 6 O at 2.08 to 2.19 Å, 1 Be at 2.17 Å and 5 Be at 2.35 to 2.55 Å. One Be lies between the sites, with 4 O at 1.51 to 1.69 Å and 1 Be at 2.02 Å. One Be lies between the sites, with 4 O at 1.52 to 1.77 Å and 1 Be at 2.07 Å. A site of Be, which in the perfect crystal has 4 neighbours at a mean 1.65 Å, is empty, with 1 O at 1.61 Å and 3 O at 1.78 to 1.97 Å from its middle. A site of Be, which in the perfect crystal has 4 neighbours at a mean 1.65 Å, is empty, with 4 O at 1.70 to 1.91 Å from its middle. The host's other largest moves are Be by 0.73 Å, O by 0.36 Å, O by 0.32 Å and O by 0.32 Å. The largest moments, in μB, are -0.10 on Be.", "nearest_atoms_Å": ["Be 1.52 -0.26 -0.77", "Zr 0.05 0.65 0.85", "Be -1.53 -0.16 -0.69", "O -2.79 -0.95 -0.35", "O 2.79 -1.00 -0.38", "O 1.55 1.28 -0.46", "O -1.57 1.41 -0.42", "O 1.38 -0.17 -2.43", "O 0.02 -1.00 -0.52", "O -1.41 -0.14 -2.39", "O -1.35 -0.07 2.22", "O 1.35 -0.10 2.28", "Be 2.89 -1.03 -2.04", "Be -2.89 -1.00 -2.01", "Be -0.32 2.78 0.66", "O -0.07 2.36 2.18", "Be 1.46 1.46 2.72", "Be 0.00 -0.98 2.71", "Be -1.49 1.48 2.71"]}, "Bader_charges_and_volumes_in_r²SCAN": "Zr +1.48 e and 12.1 Å³; Be +1.74 e and 1.2 Å³; Be +1.74 e and 1.3 Å³", "elastic_dipole_eV": {"r²SCAN": [32.2, 34.0, 57.9, 6.6, -0.4, -4.2], "HSE06": [32.4, 34.1, 56.9, 6.6, -0.2, -4.7], "PBEsol": [30.4, 32.2, 54.2, 6.1, 0.1, -4.6]}, "relaxation_volume_Å3": {"r²SCAN": 29.5, "HSE06": 28.9, "PBEsol": 28.7}, "relaxation_volume_with_the_Fermi_level_at_the_conduction_band_Å3": {"r²SCAN": 45.3, "HSE06": 44.9, "PBEsol": 44.1}}, "hop": {"largest_moves_between_its_ends": "Be by (1.2, 0.4, 0.7) Å", "barrier_eV": {"r²SCAN": 2.06, "HSE06": 2.04, "PBEsol": 2.13}, "migration_dipole_eV": {"r²SCAN": [0.8, 2.6, 14.9, 6.6, -0.4, -4.2], "HSE06": [0.9, 2.5, 14.8, 6.6, -0.2, -4.7], "PBEsol": [1.0, 2.8, 12.7, 6.1, 0.1, -4.6]}, "migration_volume_Å3": {"r²SCAN": 4.3, "HSE06": 4.3, "PBEsol": 4.1}, "slopes_of_the_barrier": {"meV_per_%_of_biaxial_strain": {"(0 0 1)": {"r²SCAN": 18, "HSE06": 19, "PBEsol": 9}}, "meV_per_%_of_strain_under_uniaxial_stress": {"[1 0 0]": {"r²SCAN": 18, "HSE06": 17, "PBEsol": 15}, "[1 1 0]": {"r²SCAN": 47, "HSE06": 53, "PBEsol": 48}, "[0 1 0]": {"r²SCAN": -44, "HSE06": -48, "PBEsol": -52}}}, "classical_rates_with_an_assumed_prefactor_of_1e13_per_s": {"at_400_°C": {"log10_of_hops_per_s": {"r²SCAN": -2.4, "HSE06": -2.3, "PBEsol": -2.9}, "factor_at_1_GPa_of_pressure": {"r²SCAN": 0.63, "HSE06": 0.63, "PBEsol": 0.65}, "range_of_the_methods_in_decades": 0.7}}}, "agreement_of_the_methods": "Each of the defect's volumes and slopes has 3 methods. Of the 9 that aren't close to zero, they agree on every sign, and their range is a median 6% of the largest size.", "series_in_r²SCAN": {"hydrostatic_pressure": {"volume_change_%": [-1.5, 0.0, 1.5], "pressure_GPa": [3.47, 0.0, -3.27], "lowest_form": {"mean_distance_from_Zr_to_its_3_nearest_O_Å": [1.981, 1.987, 1.993]}, "saddle": {"mean_distance_from_Zr_to_its_6_nearest_O_Å": [2.117, 2.125, 2.134]}, "barrier_eV": [2.147, 2.055, 1.964]}, "biaxial_strain_on_(0 0 1)": {"strain_%": [-2.0, -1.0, 0.0, 1.0, 2.0], "stress_GPa": [-12.19, -5.82, 0.0, 5.32, 10.16], "volume_change_per_unit_strain": 1.65, "lowest_form": {"mean_distance_from_Zr_to_its_3_nearest_O_Å": [1.964, 1.975, 1.987, 1.999, 2.011]}, "saddle": {"mean_distance_from_Zr_to_its_6_nearest_O_Å": [2.115, 2.119, 2.125, 2.133, 2.141]}, "barrier_eV": [1.771, 2.017, 2.055, 2.052, 2.004]}, "uniaxial_stress_along_[1 0 0]_unless_another_is_named": {"strain_%": [-1.0, 0.0, 1.0], "stress_GPa": [-4.33, 0.0, 4.08], "volume_change_per_unit_strain": 0.62, "lowest_form": {"direction": ["[0 1 0]", null, "[1 0 0]"], "mean_distance_from_Zr_to_its_3_nearest_O_Å": [1.983, 1.987, 1.992]}, "saddle": {"direction": ["[1 1 0]", null, "[0 1 0]"], "mean_distance_from_Zr_to_its_6_nearest_O_Å": [2.124, 2.125, 2.129]}, "barrier_eV": [2.015, 2.055, 2.014]}}, "run_times": ["r²SCAN relaxation and search for lower states of the perfect supercell, in the DFT code (224 atoms): 176 s on 8 vCPUs (AMD EPYC).", "r²SCAN relaxation and search for lower states, in the DFT code (225 atoms): 304 s on 8 vCPUs (AMD EPYC 9755).", "r²SCAN relaxations and searches for lower states under strain of the perfect supercell, in the DFT code, 5 runs (224 atoms): 192 to 613 s each on 8 vCPUs (AMD EPYC).", "r²SCAN relaxations and searches for lower states under strain, in the DFT code (225 atoms): 2,139 s on 8 vCPUs (AMD EPYC 9755).", "r²SCAN saddle search and search for lower states, in the DFT code (225 atoms): 4,453 s on 8 vCPUs (AMD EPYC 9755).", "r²SCAN saddle searches and searches for lower states under strain, in the DFT code (225 atoms): 7,880 s on 8 vCPUs (AMD EPYC 9755).", "HSE06 relaxation and search for lower states of the perfect supercell, in the DFT code (224 atoms): 24 s on one H200.", "HSE06 relaxation and search for lower states, in the DFT code (225 atoms): 29 s on one H100.", "HSE06 saddle search and search for lower states, in the DFT code (225 atoms): 51 s on one H100.", "PBEsol relaxation and search for lower states of the perfect supercell, in the DFT code (224 atoms): 72 s on 8 vCPUs (AMD EPYC).", "PBEsol relaxation and search for lower states, in the DFT code (225 atoms): 94 s on 8 vCPUs (AMD EPYC 9755).", "PBEsol saddle search and search for lower states, in the DFT code (225 atoms): 256 s on 8 vCPUs (AMD EPYC 9755)."]}